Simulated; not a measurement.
{"formula": "BiTiSbO6", "space_group": "P-31c", "property": "phonon spectrum", "method": {"name": "harmonic phonons by finite displacements in r²SCAN", "program": "The DFT code for the forces and phonopy 4.13 for the interpolation, with our own scripts for the force constants and sums", "known_error": "In our tests of r²SCAN on insulators without moments, the highest optical frequency at Γ, without any longitudinal shift, was typically 1.3% from the measured one (91 crystals) and the entropy at 298 K 1.2% (62), with nine in ten within about 6 and 4%, but one soft polar mode was 30% too low."}, "notes": ["The force constants are from frozen waves at 4 distinct wavevectors, on a superlattice that is at least 10 Å across.", "The LO–TO splitting is from Born charges and ε∞ found by perturbation theory with r²SCAN.", "The optical frequencies at Γ are without the shift of the longitudinal modes.", "The sums over the modes are given whether or not the crystal survives to each temperature, and leave out anharmonicity and thermal expansion.", "An instability between the calculated wavevectors could be missed, as could a weak one to a uniform strain.", "The Debye temperature is that of a Debye spectrum with the same mean frequency, and can lie far from the usual one, which rests on the sound waves.", "The dispersion's lines are in the reciprocal axes of the conventional cell, and run from Γ up to the wave that doubles the primitive cell. A point with * is interpolated, which is least sure for the lowest branches, and can make a real mode imaginary. At ζ = 0 the longitudinal modes have their shift for that direction.", "The vibrations are calculated without spin–orbit coupling, which can shift them with such heavy atoms.", "The remaining notes are on the crystal's structure and ground state.", "With spin–orbit coupling a gap in r²SCAN is usually too narrow, so it needn't be nearer the real one than the gap without."], "values": {"has_imaginary_modes": false, "highest_frequency_cm-1": 705, "optical_frequencies_at_gamma_cm-1": [35, 68, 68, 94, 94, 104, 104, 122, 143, 145, 147, 191, 191, 203, 233, 233, 283, 290, 290, 308, 308, 312, 343, 346, 346, 351, 351, 366, 366, 439, 441, 441, 448, 448, 486, 486, 489, 489, 534, 534, 534, 560, 597, 597, 638, 638, 648, 649, 661, 665, 692], "highest_longitudinal_frequency_at_gamma_cm-1": 705, "frequencies_at_zone_boundary_cm-1": {"M": [26, 49, 60, 66, 75, 81, 84, 86, 106, 131, 131, 152, 181, 182, 196, 209, 220, 238, 244, 256, 265, 271, 283, 289, 300, 306, 318, 358, 363, 374, 410, 415, 436, 440, 446, 473, 473, 490, 499, 504, 518, 536, 555, 573, 575, 589, 592, 598, 657, 660, 668, 669, 676, 691], "A": [48, 48, 48, 48, 80, 80, 102, 102, 102, 102, 136, 136, 159, 159, 212, 212, 212, 212, 263, 263, 300, 300, 300, 300, 332, 332, 350, 350, 350, 350, 402, 402, 402, 402, 468, 468, 468, 468, 509, 509, 509, 509, 538, 538, 622, 622, 622, 622, 650, 650, 662, 662, 689, 689], "L": [62, 62, 66, 66, 75, 75, 87, 87, 120, 120, 140, 140, 186, 186, 193, 193, 239, 239, 252, 252, 271, 271, 284, 284, 300, 300, 344, 344, 371, 371, 420, 420, 443, 443, 457, 457, 466, 466, 510, 510, 523, 523, 555, 555, 568, 568, 618, 618, 657, 657, 669, 669, 680, 680]}, "dispersion_cm-1": {"(ζ, 0, 0)": {"ζ = 0": [0, 0, 0, 35, 68, 72, 94, 104, 104, 122, 129, 143, 145, 147, 191, 191, 203, 233, 233, 283, 290, 308, 308, 312, 314, 343, 346, 351, 351, 355, 366, 426, 439, 441, 441, 448, 482, 486, 486, 489, 534, 534, 534, 560, 574, 597, 638, 638, 648, 649, 661, 665, 692, 705], "ζ = 1/4*": [35, 51, 58, 74, 75, 88, 97, 97, 99, 114, 143, 146, 148, 149, 190, 202, 205, 236, 247, 268, 276, 293, 303, 305, 314, 331, 339, 346, 355, 362, 398, 416, 420, 441, 450, 460, 480, 486, 489, 499, 514, 524, 544, 564, 580, 585, 623, 625, 656, 658, 667, 669, 679, 699], "ζ = 1/2": [26, 49, 60, 66, 75, 81, 84, 86, 106, 131, 131, 152, 181, 182, 196, 209, 220, 238, 244, 256, 265, 271, 283, 289, 300, 306, 318, 358, 363, 374, 410, 415, 436, 440, 446, 473, 473, 490, 499, 504, 518, 536, 555, 573, 575, 589, 592, 598, 657, 660, 668, 669, 676, 691]}, "(ζ, ζ, 0)": {"ζ = 0": [0, 0, 0, 35, 68, 72, 94, 104, 104, 122, 129, 143, 145, 147, 191, 191, 203, 233, 233, 283, 290, 308, 308, 312, 314, 343, 346, 351, 351, 355, 366, 426, 439, 441, 441, 448, 482, 486, 486, 489, 534, 534, 534, 560, 574, 597, 638, 638, 648, 649, 661, 665, 692, 705], "ζ = 1/3*": [55, 55, 69, 69, 70, 80, 113, 113, 117, 130, 144, 144, 186, 186, 187, 197, 225, 225, 254, 254, 272, 272, 289, 289, 296, 316, 316, 339, 374, 380, 414, 414, 423, 440, 451, 462, 462, 489, 515, 522, 522, 540, 543, 543, 562, 562, 614, 614, 665, 665, 665, 668, 679, 679], "ζ = 1/2": [26, 49, 60, 66, 75, 81, 84, 86, 106, 131, 131, 152, 181, 182, 196, 209, 220, 238, 244, 256, 265, 271, 283, 289, 300, 306, 318, 358, 363, 374, 410, 415, 436, 440, 446, 473, 473, 490, 499, 504, 518, 536, 555, 573, 575, 589, 592, 598, 657, 660, 668, 669, 676, 691]}, "(0, 0, ζ)": {"ζ = 0": [0, 0, 0, 68, 68, 94, 94, 104, 104, 122, 140, 143, 147, 149, 191, 191, 233, 233, 256, 283, 290, 290, 308, 308, 312, 343, 346, 346, 351, 351, 366, 366, 441, 441, 448, 448, 486, 486, 489, 489, 534, 534, 534, 543, 597, 597, 638, 638, 648, 649, 661, 665, 685, 692], "ζ = 1/4*": [27, 27, 42, 63, 63, 96, 96, 104, 104, 110, 135, 138, 152, 157, 197, 197, 226, 226, 258, 274, 293, 293, 305, 305, 320, 340, 348, 348, 351, 351, 376, 376, 427, 427, 457, 457, 478, 478, 497, 497, 524, 524, 535, 541, 606, 606, 634, 634, 649, 650, 661, 664, 686, 691], "ζ = 1/2": [48, 48, 48, 48, 80, 80, 102, 102, 102, 102, 136, 136, 159, 159, 212, 212, 212, 212, 263, 263, 300, 300, 300, 300, 332, 332, 350, 350, 350, 350, 402, 402, 402, 402, 468, 468, 468, 468, 509, 509, 509, 509, 538, 538, 622, 622, 622, 622, 650, 650, 662, 662, 689, 689]}}, "density_of_states": {"bin_width_cm-1": 40, "percent_of_modes": [0, 9, 9, 6, 5, 5, 6, 8, 6, 3, 6, 6, 7, 5, 4, 4, 9, 2]}, "mean_frequency_cm-1": 354, "mean_frequency_by_element_cm-1": {"Bi": 83, "Ti": 303, "Sb": 229, "O": 428}, "debye_temperature_of_the_mean_frequency_K": 678, "widest_gap_cm-1": 0, "zero_point_energy_meV_per_atom": 65.8, "vibrational_free_energy_meV_per_atom": {"50 K": 65, "100 K": 63, "200 K": 53, "298 K": 35, "600 K": -55, "1000 K": -229}, "vibrational_entropy_J_per_K_mol_atoms": {"50 K": 2.0, "100 K": 5.9, "200 K": 13.8, "298 K": 20.7, "600 K": 35.6, "1000 K": 47.8}, "isochoric_heat_capacity_J_per_K_mol_atoms": {"50 K": 3.7, "100 K": 8.0, "200 K": 15.0, "298 K": 19.1, "600 K": 23.1, "1000 K": 24.3}, "isochoric_specific_heat_at_298_K_J_per_g_K": 0.361, "mean_on_site_force_constant_N_per_m": {"Bi": 129, "Ti": 321, "Sb": 576, "O": 200}, "rms_displacement_along_one_axis_at_298_K_Å": {"Bi": 0.09, "Ti": 0.077, "Sb": 0.064, "O": 0.085}, "rms_displacement_along_one_axis_at_0_K_Å": {"Bi": 0.034, "Ti": 0.041, "Sb": 0.031, "O": 0.057}, "rms_displacement_by_axis_at_298_K_Å": {"Bi": {"c": 0.085, "perpendicular to c": 0.092}, "Ti": {"c": 0.096, "perpendicular to c": 0.066}, "Sb": {"c": 0.073, "perpendicular to c": 0.059}, "O": {"c": 0.089, "perpendicular to c": 0.083}}}, "structure": {"cell": {"a": 5.231, "c": 9.919}, "sites": [["Bi", "2b", 0, 0, 0], ["Ti", "2c", "1/3", "2/3", 0.25], ["Sb", "2d", "2/3", "1/3", 0.25], ["O", "12i", 0.0023, 0.3715, 0.1413]], "relaxed_in": "r²SCAN", "starting_structure": "a calculated one from the Alexandria database"}, "ground_state": {"method": "r²SCAN", "program": "dft", "energy_above_hull_meV_per_atom": 27, "magnetic_order": "none"}, "notes_on_the_results": {"notes": ["The zone's boundary is listed only where a wave doubles the cell. The softest mode there has 80% of its kinetic energy on Bi and 12% on Ti. Bi moves furthest.", "The spectrum has no gap wider than 6 cm⁻¹.", "The remaining notes are on the crystal's structure and ground state.", "Without spin–orbit coupling, a wide gap in r²SCAN of an oxide of Bi is typically within about 10% of the measured edge of absorption."]}, "run_times": {"this_property": ["r²SCAN single point (18 atoms, 144 k-points): 12 s on 4 vCPUs (AMD EPYC).", "r²SCAN single point, 47 runs: from 10 s (18 atoms, 144 k-points) to 1.8 min (36 atoms, 72 k-points) on 16 vCPUs, summing to 29 min.", "r²SCAN DFPT permittivity and Born charges with their ground state (18 atoms, 75 k-points, further k-points of its own for the field's response): 19 s on 16 vCPUs (AMD EPYC).", "phonopy, phonon spectrum and thermal properties from given force constants (18 atoms): 7 s on 4 vCPUs (AMD EPYC).", "phonopy, phonon density of states from given force constants (18 atoms): 4 s on 4 vCPUs (AMD EPYC).", "phonopy, phonon dispersion from given force constants (18 atoms): 2 s on 4 vCPUs (AMD EPYC).", "Together these used 7.9 vCPU-hours."]}}